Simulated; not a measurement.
{"formula": "Sc6Co5Ni", "space_group": "Cmmm", "property": "plasma frequency and Fermi velocity", "method": {"name": "r²SCAN", "program": "The DFT code and BoltzTraP2 26.3.1", "known_error": "In our tests on 28 metals, its plasma frequencies missed the measured ones by 13% in the median and were mostly too high, most of all in the magnets Fe and FeSn, at 1.7 and 2.6 times the measured."}, "notes": ["BoltzTraP2 interpolated the bands from 3381 irreducible k-points. The sums over the Fermi surface are at 300 K, without spin–orbit coupling. The plasma frequency is Drude's, unscreened. All electrons are taken to have one mean free path λ, which isn't calculated. Correlations that make electrons heavier are left out.", "These are the figures of the magnetic order that is given, and can change much with that order.", "The remaining notes are on the crystal's structure and ground state.", "r²SCAN can give a metal moments that are too large, or that the real one lacks, and can choose the wrong order."], "values": {"plasma_frequency_eV": 4.44, "rms_fermi_velocity_1e5_m_per_s": 5.78, "resistivity_times_mean_free_path_1e-16_ohm_m2": 15.0, "lowest_plasma_frequency_eV": 4.34, "highest_plasma_frequency_eV": 4.5, "resistivity_times_mean_free_path_along_best_axis_1e-16_ohm_m2": 14.5, "resistivity_times_mean_free_path_along_worst_axis_1e-16_ohm_m2": 16.0, "spin_polarisation_of_current_percent": 60}, "structure": {"cell": {"a": 4.451, "b": 13.348, "c": 6.29}, "sites": [["Sc", "4k", 0, 0, 0.2465], ["Sc", "8n", 0, 0.3318, 0.2483], ["Co", "2b", 0.5, 0, 0], ["Co", "4i", 0, 0.166, 0], ["Co", "4j", 0, 0.1662, 0.5], ["Ni", "2c", 0.5, 0, 0.5]], "relaxed_in": "r²SCAN", "starting_structure": "a calculated one from the Alexandria database"}, "ground_state": {"method": "r²SCAN", "program": "dft", "energy_above_hull_meV_per_atom": 0, "magnetic_order": "ferromagnetic"}, "notes_on_the_results": {"notes": ["The plasma frequency is 4.50 eV along c, 4.47 along a and 4.34 along b, with a root mean square of 4.44.", "The resistivity times λ is 14.5 × 10⁻¹⁶ Ω m² along c, 14.7 along a and 16.0 along b, with a harmonic mean of 15.0.", "The mean plasma frequency is 3.97 eV for the majority spin and 1.98 eV for the minority spin, which add in squares. In these sums the two spins have 0.24 and 0.11 states per eV and atom, with root-mean-square velocities of 6.25 and 4.58 × 10⁵ m/s. With one relaxation time, the current's spin polarisation is 60%, in favour of the majority spin."]}, "run_times": {"this_property": ["r²SCAN single point with band energies, 17 runs (12 atoms, 480 k-points, spin-polarised): from 27 s (bands at 83 k-points) to 52 s (bands at 483 k-points) on 16 vCPUs (AMD EPYC), summing to 12 min.", "BoltzTraP2, band interpolation and Boltzmann transport, 4 runs (12 atoms, 14 bands): from 7 s (83 irreducible k-points) to 12 s (1,222 irreducible k-points) on 4 vCPUs (AMD EPYC), summing to 40 s.", "BoltzTraP2, band interpolation and Boltzmann transport (12 atoms, 14 bands, 3,381 irreducible k-points): 65 s on 32 vCPUs (AMD EPYC).", "Together these used 3.8 vCPU-hours."]}}